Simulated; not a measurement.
{"formula": "Ti3SiC2", "space_group": "P6_3/mmc", "property": "a calculation that gave no result", "of": {"calculation": "a search for hops in a learned potential", "settings": {"ion": "Ti", "by": "vacancy"}}, "method": {"name": "a search for hops in a learned potential, for the crystal as relaxed in r²SCAN", "program": "UPET 0.3.1, and the DFT code"}, "structure": {"cell": {"a": 3.067, "c": 17.68}, "sites": [["Ti", "2a", 0, 0, 0], ["Ti", "4f", "1/3", "2/3", 0.1349], ["Si", "2b", 0, 0, 0.25], ["C", "4f", "1/3", "2/3", 0.5725]], "relaxed_in": "r²SCAN", "starting_structure": "a measured one from the Crystallography Open Database"}, "ground_state": {"method": "r²SCAN", "program": "dft", "energy_above_hull_meV_per_atom": 0, "magnetic_order": "none"}, "notes_on_the_results": {"notes": ["No barrier is given for Ti by vacancies, since the lowest path that was found between Ti's own sites needs a hop of 3.07 Å, while Si's lie 2.70 Å from them, so that a cycle of jumps through those, which isn't tried, may be lower. So DFT had no sound path to calculate. The search ran in the learned potential PET-MAD, in a supercell of 108 atoms that repeats every 9.2 Å, with the crystal's lattice held. The vacancy and its saddles were then relaxed again in a cell of 324 atoms (15.9 Å), whose energies are given. In PET-MAD the perfect supercell is slightly unstable: relaxed from small random shifts, its atoms end up to 0.15 Å from their sites, and its energy falls by 0.5 meV per atom, or 0.05 eV in all. The hops are those of the distorted supercell, with one of each kind standing for the rest. The vacancy is lowest at Ti2. It is 2.14 eV higher at Ti1. Energies are counted from the vacancy's lowest form. The vacancy's lowest hops are one from Ti2 to Ti2, of 3.07 Å along a, with its saddle at 3.48 eV; one from Ti2 to Ti2, of 4.07 Å along c, at 4.21 eV. Of 6 candidate hops, 2 were followed to a saddle. As the potential relaxes them, without DFT, the hops that it followed to a saddle cross the crystal in the ab plane at 3.48 eV, which fails a check and may be far off. That figure doesn't count as a value. Every barrier, place, length and energy here, but the perfect crystal's, comes from structures that the learned potential relaxed and DFT didn't. Within one search, any second potential only recalculates the energies, with no atom moved, and its figures aren't given here."]}, "run_times": {"this_calculation": ["The learned potential PET-MAD, relaxations and nudged elastic bands for a vacancy's hops (107 atoms, at least 2 paths, minima and saddles relaxed again with 323 atoms): 7.5 min on 16 vCPUs (AMD EPYC)."]}}